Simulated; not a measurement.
{"formula": "Mn3V2O8", "space_group": "I-4", "property": "magnetic ground state among collinear orders", "method": {"name": "r²SCAN+U (U = 1.7 eV on Mn and 1 eV on V)", "program": "dft", "known_error": "On oxides and halides with a U in our tests, it told rightly whether a magnet has a net moment or is an antiferromagnet in 158 of 184, missed measured ordered moments by 0.3 μB on average, and gave an order to 10 of 11 that really have none. Its competing phases and elements may have used any of our builds. Put on one zero, their energies agreed within 0.13 meV per atom in nine of ten, but about one magnetic run in fifty ended in another state."}, "notes": ["The moments are spins alone, and a site's is that within a sphere whose radius is about 0.4 of its atom's shortest bond.", "A label such as Mn1 counts that element's sites, in the structure's order.", "In our tests on oxides of divalent Mn or Ni, the gap in r²SCAN with a U was mostly too narrow, by up to 1.8 eV."], "caution": "Some of these results are doubtful; see the notes after them.", "structure": {"cell": {"a": 7.005, "c": 19.534}, "sites": [["Mn", "2a", 0, 0, 0], ["Mn", "4e", 0, 0, 0.2726], ["Mn", "4f", 0, 0.5, 0.0246], ["Mn", "8g", 0.2396, 0.245, 0.3733], ["V", "2b", 0, 0, 0.5], ["V", "2c", 0, 0.5, 0.25], ["V", "8g", 0.1504, 0.7529, 0.8759], ["O", "8g", 0.0034, 0.2764, 0.9476], ["O", "8g", 0.0035, 0.199, 0.811], ["O", "8g", 0.043, 0.2727, 0.1009], ["O", "8g", 0.0514, 0.2251, 0.6449], ["O", "8g", 0.0471, 0.2943, 0.2948], ["O", "8g", 0.0536, 0.2047, 0.4553]], "relaxed_in": "r²SCAN+U (U = 1.7 eV on Mn and 1 eV on V)", "starting_structure": "a calculated one from the Materials Project"}, "values": {"magnetic_order": "ferrimagnetic", "kind_of_order_is_decided_in_this_method": true, "net_moment_μB_per_formula_unit": 1.67, "magnetisation_T": 0.12, "site_moments_μB": {"Mn1": 4.28, "Mn2": -4.18, "Mn3": -4.18, "Mn4": 4.09, "V2": 0.04, "O1": 0.04}, "list_of_orders": [{"order": "the ground state's order (spins opposed in all of the Mn2–Mn4 pairs at 3.12 Å, all of the Mn3–Mn4 pairs at 3.17 Å and all of the Mn1–Mn3 pairs at 3.53 Å)", "energy_meV_per_magnetic_atom": -14.6}, {"order": "spins opposed in all of the Mn2–Mn4 pairs at 3.12 Å, none of the Mn3–Mn4 pairs at 3.17 Å and half of the Mn1–Mn3 pairs at 3.53 Å", "energy_meV_per_magnetic_atom": -14.0}, {"order": "spins opposed in all of the Mn2–Mn4 pairs at 3.12 Å, all of the Mn3–Mn4 pairs at 3.17 Å and none of the Mn1–Mn3 pairs at 3.53 Å", "energy_meV_per_magnetic_atom": -13.3}, {"order": "parallel spins", "energy_meV_per_magnetic_atom": 0}]}, "ground_state": {"method": "r²SCAN+U", "program": "dft", "energy_above_hull_meV_per_atom": 14}, "notes_on_the_results": {"notes": ["By their coarse meshes of k-points, the list's energies can be several meV off.", "The crystal lies 14 meV per atom above another structure of this formula, a measured one (COD 1563129) in space group Cmce.", "Spins are opposed in all of the Mn2–Mn4 pairs at 3.10 Å and in all of the Mn3–Mn4 pairs at 3.16 Å.", "This is the lowest state found from 81 collinear starts. The list's distances and energies, per Mn, are from rougher runs with fewer k-points, on the structure relaxed from parallel spins. With the two compared states relaxed and with the full k-points, this state lies 16.0 meV per Mn below parallel spins. The list leaves out further states, from −11.7 up."]}}